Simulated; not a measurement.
{"formula": "BaF2", "space_group": "Pnma", "property": "phonon spectrum", "method": {"name": "harmonic phonons by finite displacements in r²SCAN", "program": "The DFT code for the forces and phonopy 4.13 for the interpolation, with our own scripts for the force constants and sums", "known_error": "In our tests of r²SCAN on insulators without moments, the highest optical frequency at Γ, without any longitudinal shift, was typically 1.3% from the measured one (91 crystals) and the entropy at 298 K 1.2% (62), with nine in ten within about 6 and 4%, but one soft polar mode was 30% too low."}, "notes": ["The force constants are from frozen waves at 15 distinct wavevectors, on a superlattice that is at least 16 Å across.", "The LO–TO splitting is from Born charges and ε∞ found by perturbation theory with r²SCAN.", "The optical frequencies at Γ are without the shift of the longitudinal modes.", "The sums over the modes are given whether or not the crystal survives to each temperature, and leave out anharmonicity and thermal expansion.", "An instability between the calculated wavevectors could be missed, as could a weak one to a uniform strain.", "The Debye temperature is that of a Debye spectrum with the same mean frequency, and can lie far from the usual one, which rests on the sound waves.", "The dispersion's lines are in the reciprocal axes of the conventional cell, and run from Γ up to the wave that doubles the primitive cell. A point with * is interpolated, which is least sure for the lowest branches, and can make a real mode imaginary. At ζ = 0 the longitudinal modes have their shift for that direction.", "Wavevectors q are in the reciprocal axes of the conventional cell.", "The remaining notes are on the crystal's structure and ground state.", "A real form can lie above another if it is made at high pressure or temperature. DFT can also misrank two forms, as r²SCAN puts rutile above anatase, and hcp Co above bcc.", "The gap of a halide in r²SCAN is typically 25 to 35% too narrow, by our tests."], "values": {"has_imaginary_modes": false, "highest_frequency_cm-1": 377, "optical_frequencies_at_gamma_cm-1": [43, 66, 74, 82, 85, 99, 108, 137, 148, 148, 152, 153, 154, 156, 169, 170, 176, 184, 186, 187, 217, 227, 230, 240, 246, 248, 257, 263, 263, 270, 296, 316, 338], "highest_longitudinal_frequency_at_gamma_cm-1": 377, "frequencies_at_zone_boundary_cm-1": {"q = (0, 0, 1/2)": [28, 28, 48, 48, 75, 75, 84, 84, 106, 106, 143, 143, 150, 150, 152, 152, 163, 163, 173, 173, 184, 184, 230, 230, 232, 232, 238, 238, 242, 242, 260, 260, 308, 308, 362, 362], "q = (1/2, 0, 0)": [47, 47, 49, 49, 65, 65, 74, 74, 96, 96, 128, 128, 150, 150, 158, 158, 160, 160, 168, 168, 193, 193, 228, 228, 238, 238, 245, 245, 262, 262, 266, 266, 315, 315, 332, 332], "q = (1/2, 0, 1/2)": [55, 55, 58, 58, 65, 65, 73, 73, 118, 118, 120, 120, 149, 149, 152, 152, 159, 159, 163, 163, 190, 190, 227, 227, 239, 239, 245, 245, 246, 246, 261, 261, 328, 328, 340, 340], "q = (1/2, 1/2, 0)": [59, 59, 59, 59, 95, 95, 95, 95, 130, 130, 130, 130, 151, 151, 151, 151, 167, 167, 167, 167, 195, 195, 195, 195, 230, 230, 230, 230, 257, 257, 257, 257, 314, 314, 314, 314], "q = (0, 1/2, 1/2)": [63, 63, 76, 76, 94, 94, 103, 103, 113, 113, 125, 125, 145, 145, 159, 159, 172, 172, 181, 181, 194, 194, 204, 204, 219, 219, 226, 226, 255, 255, 269, 269, 299, 299, 319, 319], "q = (1/2, 1/2, 1/2)": [65, 65, 65, 65, 85, 85, 85, 85, 128, 128, 128, 128, 148, 148, 148, 148, 173, 173, 173, 173, 193, 193, 193, 193, 231, 231, 231, 231, 263, 263, 263, 263, 311, 311, 311, 311], "q = (0, 1/2, 0)": [72, 72, 75, 75, 90, 90, 97, 97, 122, 122, 128, 128, 149, 149, 158, 158, 171, 171, 175, 175, 188, 188, 202, 202, 223, 223, 225, 225, 254, 254, 266, 266, 306, 306, 317, 317]}, "dispersion_cm-1": {"(ζ, 0, 0)": {"ζ = 0": [0, 0, 0, 43, 66, 74, 82, 85, 108, 113, 137, 148, 148, 152, 153, 154, 156, 169, 176, 181, 184, 187, 213, 227, 230, 240, 246, 248, 257, 263, 263, 270, 296, 316, 325, 349], "ζ = 1/4*": [26, 27, 49, 50, 62, 67, 77, 77, 92, 123, 124, 140, 148, 151, 153, 157, 160, 166, 171, 171, 190, 192, 219, 229, 232, 241, 243, 248, 259, 263, 263, 271, 304, 319, 322, 344], "ζ = 1/2": [47, 47, 49, 49, 65, 65, 74, 74, 96, 96, 128, 128, 150, 150, 158, 158, 160, 160, 168, 168, 193, 193, 228, 228, 238, 238, 245, 245, 262, 262, 266, 266, 315, 315, 332, 332]}, "(0, ζ, 0)": {"ζ = 0": [0, 0, 0, 43, 66, 74, 82, 85, 99, 108, 137, 148, 152, 153, 154, 156, 169, 170, 176, 184, 186, 187, 216, 217, 227, 230, 240, 248, 257, 263, 263, 270, 296, 316, 338, 349], "ζ = 1/4": [36, 42, 68, 72, 82, 93, 94, 100, 106, 116, 117, 142, 148, 152, 153, 157, 164, 167, 178, 185, 192, 197, 203, 206, 217, 225, 230, 241, 250, 262, 264, 268, 307, 307, 323, 339], "ζ = 1/2": [72, 72, 75, 75, 90, 90, 97, 97, 122, 122, 128, 128, 149, 149, 158, 158, 171, 171, 175, 175, 188, 188, 202, 202, 223, 223, 225, 225, 254, 254, 266, 266, 306, 306, 317, 317]}, "(0, 0, ζ)": {"ζ = 0": [0, 0, 0, 43, 66, 74, 82, 91, 99, 108, 137, 148, 148, 153, 154, 156, 169, 169, 170, 176, 184, 186, 217, 227, 230, 231, 240, 246, 248, 257, 263, 263, 292, 316, 338, 377], "ζ = 1/4*": [14, 24, 38, 46, 69, 72, 80, 86, 98, 124, 128, 148, 148, 151, 152, 158, 164, 167, 171, 174, 184, 185, 221, 229, 230, 233, 239, 244, 244, 252, 258, 262, 300, 312, 347, 373], "ζ = 1/2": [28, 28, 48, 48, 75, 75, 84, 84, 106, 106, 143, 143, 150, 150, 152, 152, 163, 163, 173, 173, 184, 184, 230, 230, 232, 232, 238, 238, 242, 242, 260, 260, 308, 308, 362, 362]}}, "density_of_states": {"bin_width_cm-1": 20, "percent_of_modes": [0, 1, 5, 8, 8, 4, 6, 12, 9, 8, 4, 9, 8, 6, 0, 6, 3, 1, 0]}, "mean_frequency_cm-1": 177, "mean_frequency_by_element_cm-1": {"Ba": 107, "F": 212}, "debye_temperature_of_the_mean_frequency_K": 340, "widest_gap_cm-1": 18, "branch_groups": [{"branches": 32, "range_cm-1": [0, 274], "kinetic_energy_percent": {"F": 63, "Ba": 37}}, {"branches": 4, "range_cm-1": [292, 377], "kinetic_energy_percent": {"F": 94}}], "zero_point_energy_meV_per_atom": 33.0, "vibrational_free_energy_meV_per_atom": {"50 K": 32, "100 K": 29, "200 K": 10, "298 K": -19, "600 K": -151, "1000 K": -385}, "vibrational_entropy_J_per_K_mol_atoms": {"50 K": 3.5, "100 K": 11.0, "200 K": 23.9, "298 K": 32.9, "600 K": 49.7, "1000 K": 62.3}, "isochoric_heat_capacity_J_per_K_mol_atoms": {"50 K": 6.8, "100 K": 15.0, "200 K": 21.4, "298 K": 23.2, "600 K": 24.5, "1000 K": 24.8}, "isochoric_specific_heat_at_298_K_J_per_g_K": 0.397, "mean_on_site_force_constant_N_per_m": {"Ba": 119, "F": 56}, "rms_displacement_along_one_axis_at_298_K_Å": {"Ba": 0.098, "F": 0.126}, "rms_displacement_along_one_axis_at_0_K_Å": {"Ba": 0.038, "F": 0.07}, "rms_displacement_by_axis_at_298_K_Å": {"Ba": {"a": 0.098, "b": 0.101, "c": 0.096}, "F": {"a": 0.126, "b": 0.129, "c": 0.123}}}, "measured": ["Measured on BaF2 (cubic, Fm-3m): Debye temperature 282 K.", "Measured on BaF2 (fluorite, Fm-3m): Debye temperature 286 K (low-temperature limit).", "Measured on BaF2 (Fm-3m): heat capacity 71.1 J/(mol K) (300.7 K).", "Measured on BaF2 (Fm-3m): heat capacity 23.7 J/(K·mol of atoms) (300.7 K).", "Measured on BaF2 (fluorite, Fm-3m): highest zone-centre phonon 240.9 cm⁻¹ (single crystal, 300 K, Raman spectroscopy).", "Measured on BaF2 (Fm-3m): standard entropy 96.4 J/(mol K) (298 K).", "Measured on BaF2 (Fm-3m): standard entropy 96.4 J/(mol K), or 32.1 J/(K·mol of atoms) (298 K).", "Measured on BaF2 (Fm-3m): standard entropy 23.03 cal/(mol K) (298 K).", "Measured on BaF2 (Fm-3m): zone-centre LO phonon 338 cm⁻¹.", "Measured on BaF2 (fluorite, Fm-3m): zone-centre LO phonon 326 cm⁻¹ (298 K)."], "structure": {"cell": {"a": 6.692, "b": 4.042, "c": 7.929}, "sites": [["Ba", "4c", 0.2492, 0.25, 0.1161], ["F", "4c", 0.3578, 0.25, 0.4308], ["F", "4c", 0.4699, 0.25, 0.8305]], "relaxed_in": "r²SCAN", "starting_structure": "a calculated one from the Materials Project"}, "ground_state": {"method": "r²SCAN", "program": "dft", "energy_above_hull_meV_per_atom": 20, "magnetic_order": "none"}, "notes_on_the_results": {"notes": ["The zone's boundary is listed only where a wave doubles the cell. The softest mode there has 82% of its kinetic energy on Ba and 18% on F, and moves the atoms mostly along b. Ba moves furthest.", "The remaining notes are on the crystal's structure and ground state.", "The crystal lies 20 meV per atom above another structure of this formula, a measured one (COD 9009004) in space group Fm-3m."]}, "run_times": {"this_property": ["r²SCAN single point, 13 runs (12 atoms, 64 k-points): 12 to 21 s each on 4 vCPUs (AMD EPYC), summing to 4.0 min.", "r²SCAN single point, 97 runs: from 9 s (24 atoms, 32 k-points) to 32 s (48 atoms, 16 k-points) on 16 vCPUs (AMD EPYC), summing to 30 min.", "r²SCAN DFPT permittivity and Born charges with their ground state (12 atoms, 54 k-points, further k-points of its own for the field's response): 8 s on 16 vCPUs (AMD EPYC).", "phonopy, phonon spectrum and thermal properties from given force constants (12 atoms): 4 s on 4 vCPUs (AMD EPYC).", "phonopy, phonon density of states from given force constants (12 atoms): 3 s on 4 vCPUs (AMD EPYC).", "phonopy, phonon dispersion from given force constants (12 atoms): 3 s on 4 vCPUs (AMD EPYC).", "Together these used 8.4 vCPU-hours."]}}